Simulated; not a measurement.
{"material": "amorphous Ge₃₇As₂₃Se₄₀", "family": "selector and phase-change alloys", "design": {"base": "Ge", "second": "Se", "second_percent": 40, "third": "As", "third_percent": 23, "fourth": null, "fourth_percent": 0}, "nominal_atomic_percent": {"As": 23.0, "Ge": 37.0, "Se": 40.0}, "method": "One cell of this glass, which learned potentials quenched from the melt and DFT then relaxed. One cell's values scatter about the glass's. The melts were cooled under a load, which was chosen to bring six trial glasses near their measured densities. So fast a quench leaves more disorder than a real glass has, and the composition may really crystallise or unmix. VASP then calculated the cells in r²SCAN+rVV10 at one k-point, without spin. A cell counts as relaxed if no force is over 0.15 eV/Å. A learned potential proposes how the ions follow a strain or a field, and directions in which it slides are pinned. That can leave one cell's modulus a fifth too high. The moduli are Voigt's averages, an upper bound. Neighbours are counted within 0.4 Å of the sum of their covalent radii but not across four-membered rings, and their means are over the atoms. The mean bond length averages each kind of bond's median. The formation energy is from the elements' crystals and molecules, whose runs had their own cutoff and k-meshes, with no correction. The electrons' responses are plain r²SCAN's. The spectrum is of independent electrons on a finer mesh, with the empty bands raised by HSE06's shift. Tauc's line is fitted where α is 100,000 to 400,000 per cm. The index is at 1550 nm, from that spectrum alone. The index leaves out the defects' absorption, below the Tauc gap or under 0.25 eV in r²SCAN. A nearly gapless cell's index can be a fifth from the others'.", "check_against_measurements": {"summary": "Against measurements on chalcogenide films and glasses, this method's mean error, and its root-mean-square error in a change, were: density 3% low and 4% (32 cases, and 1 with no value); Young's modulus 14% low and 20% (32 cases); index 7% high and 11% (18 cases); dielectric constant κ 4% high and 24% (8 cases, and 2 with no value); Tauc gap 22% low and 29% (27 cases). Over amorphous materials of all sorts, they were 1% high and 2% for 50 bond lengths, and 1% high and 13% for 53 coordination numbers. Between like materials the Tauc gap did no better than predicting no change. There were too few cases to judge dielectric constant κ. No formation energy or thermal conductivity was compared.", "properties": {"density": {"bar": "met", "least_change_taken_as_resolved": "10%"}, "Young's modulus": {"bar": "missed, with an error in a change of 20%, against a bar of 13% and 44% for predicting no change", "least_change_taken_as_resolved": "22%"}, "refractive index": {"bar": "missed, with an error in a change of 11%, against a bar of 3.5% and 22% for predicting no change", "least_change_taken_as_resolved": "13%"}, "mean bond length": {"bar": "missed, with an error in a change of 2.7% among films, against a bar of 2% and 22% for predicting no change", "least_change_taken_as_resolved": "4%"}, "mean coordination number": {"bar": "missed, with an error in a change of 13% (15% among films), against a bar of 10% and 69% for predicting no change", "least_change_taken_as_resolved": "17%"}}, "failed": {"Tauc gap, between like materials": "an error in a change of 29%, against a bar of 9% and 24% for predicting no change"}}, "atoms_in_the_cell": {"As": 22, "Ge": 36, "Se": 39}, "density_g_per_cm3": 4.717, "youngs_modulus_gpa": 29.697, "mean_coordination": 2.99, "mean_bond_length_angstrom": 2.45, "formation_energy_ev_per_atom": -0.066, "bulk_modulus_gpa": 21.932, "shear_modulus_gpa": 11.652, "failures": [], "structure_from_the_learned_potential": {"cubic_cell_side_angstrom": 13.789, "positions_angstrom": {"As": [[13.45, 9.586, 4.525], [8.66, 7.777, 3.425], [5.493, 3.334, 13.345], [2.054, 4.275, 13.287], [12.692, 4.23, 10.4], [6.053, 5.762, 12.949], [10.846, 12.301, 12.776], [3.766, 3.593, 11.562], [10.248, 6.639, 1.979], [0.216, 7.758, 2.884], [5.186, 13.697, 3.53], [7.517, 12.984, 4.179], [4.876, 6.648, 1.192], [3.629, 9.894, 4.423], [9.386, 6.374, 5.417], [11.817, 6.088, 4.908], [7.179, 10.857, 2.921], [4.044, 12.194, 5.231], [4.107, 6.681, 11.547], [9.295, 13.433, 0.64], [4.068, 8.318, 8.059], [12.227, 4.068, 6.348]], "Ge": [[12.489, 11.773, 0.811], [6.638, 6.335, 2.984], [0.973, 6.61, 12.65], [3.097, 1.239, 11.008], [10.394, 9.941, 7.911], [10.906, 8.1, 0.021], [10.441, 2.574, 5.481], [11.185, 4.967, 12.252], [4.743, 6.173, 9.235], [10.275, 9.993, 11.827], [5.71, 12.269, 1.574], [1.591, 9.725, 1.815], [9.007, 11.113, 1.382], [1.621, 4.356, 4.137], [5.168, 8.59, 5.851], [8.62, 5.628, 0.336], [7.381, 3.628, 8.5], [10.9, 13.333, 10.481], [10.018, 7.079, 7.908], [13.197, 1.52, 3.607], [13.56, 0.058, 1.668], [4.975, 1.488, 7.71], [9.687, 2.77, 8.782], [0.982, 2.069, 13.6], [2.494, 12.011, 12.707], [11.152, 4.745, 8.512], [3.922, 4.36, 1.189], [0.884, 3.345, 6.362], [1.656, 9.613, 5.945], [8.548, 4.107, 4.997], [12.995, 11.56, 7.967], [4.938, 9.123, 12.113], [1.846, 3.536, 8.808], [4.046, 10.681, 9.178], [6.344, 11.918, 6.057], [6.923, 12.313, 10.441]], "Se": [[2.733, 9.862, 11.126], [2.082, 0.439, 1.228], [0.642, 1.081, 5.585], [12.849, 13.614, 9.193], [12.273, 7.576, 6.739], [3.953, 10.828, 0.741], [0.834, 0.931, 11.559], [7.026, 13.627, 13.736], [6.534, 13.22, 8.052], [7.201, 9.704, 6.378], [0.84, 11.458, 3.377], [12.649, 5.989, 0.071], [6.708, 3.272, 6.211], [7.558, 4.074, 2.818], [13.575, 3.74, 2.739], [11.116, 10.61, 2.4], [9.8, 1.598, 10.876], [9.725, 3.567, 13.491], [2.683, 1.011, 8.655], [12.469, 1.726, 0.256], [9.839, 1.067, 7.157], [0.139, 10.184, 13.627], [12.455, 9.71, 9.3], [3.613, 3.289, 3.301], [10.843, 1.191, 3.656], [6.021, 2.227, 9.835], [6.338, 9.888, 10.044], [5.519, 6.353, 5.134], [3.803, 4.576, 7.724], [1.863, 7.75, 7.421], [4.494, 13.304, 11.775], [1.465, 11.644, 7.246], [7.146, 5.94, 9.075], [8.314, 9.67, 13.41], [0.195, 6.232, 10.355], [9.395, 11.631, 9.698], [2.167, 6.661, 3.727], [9.615, 6.759, 11.967], [11.338, 11.57, 6.31]]}}, "structure_relaxed_by_dft": {"cubic_cell_side_angstrom": 13.724, "positions_angstrom": {"As": [[13.366, 9.595, 4.47], [8.681, 7.77, 3.409], [5.556, 3.51, 13.277], [2.073, 4.292, 13.289], [12.721, 4.149, 10.422], [5.963, 5.99, 12.875], [10.689, 12.21, 12.695], [3.758, 3.611, 11.549], [10.249, 6.566, 2.005], [0.021, 7.692, 2.905], [5.132, 13.666, 3.49], [7.484, 12.96, 4.066], [4.785, 6.762, 1.224], [3.657, 9.88, 4.362], [9.392, 6.379, 5.418], [11.833, 6.041, 4.892], [7.047, 10.792, 2.906], [4.069, 12.145, 5.218], [3.959, 6.803, 11.499], [9.249, 13.316, 0.716], [4.048, 8.297, 7.98], [12.201, 4.023, 6.36]], "Ge": [[12.357, 11.662, 0.716], [6.628, 6.365, 2.938], [1.044, 6.645, 12.587], [3.129, 1.261, 11.01], [10.42, 9.791, 7.799], [10.959, 7.989, 0.01], [10.427, 2.515, 5.495], [11.14, 4.875, 12.234], [4.685, 6.183, 9.232], [10.191, 9.843, 11.782], [5.629, 12.24, 1.501], [1.51, 9.448, 1.565], [8.891, 10.982, 1.373], [1.612, 4.327, 4.103], [5.174, 8.579, 5.797], [8.516, 5.631, 0.412], [7.36, 3.659, 8.505], [10.806, 13.215, 10.392], [10.057, 6.998, 7.972], [13.151, 1.405, 3.588], [13.497, 13.65, 1.661], [4.958, 1.456, 7.662], [9.64, 2.744, 8.82], [0.965, 2.097, 13.628], [2.366, 11.973, 12.642], [11.174, 4.659, 8.538], [3.941, 4.438, 1.223], [0.917, 3.303, 6.319], [1.655, 9.563, 5.859], [8.564, 4.092, 4.976], [12.963, 11.485, 7.933], [4.81, 9.267, 12.001], [1.813, 3.475, 8.756], [4.034, 10.693, 8.993], [6.375, 11.894, 6.025], [6.947, 12.242, 10.448]], "Se": [[2.601, 9.948, 10.905], [2.089, 0.429, 1.243], [0.631, 1.017, 5.597], [12.833, 13.496, 9.215], [12.259, 7.553, 6.742], [3.783, 10.849, 0.781], [0.849, 1.05, 11.538], [7.015, 13.59, 13.646], [6.568, 13.188, 8.033], [7.234, 9.688, 6.304], [0.919, 11.296, 3.169], [12.652, 5.946, 0.081], [6.716, 3.282, 6.214], [7.519, 4.078, 2.82], [13.486, 3.633, 2.735], [11.014, 10.494, 2.358], [9.744, 1.54, 10.908], [9.606, 3.545, 13.454], [2.687, 0.956, 8.655], [12.384, 1.663, 0.268], [9.755, 1.038, 7.189], [0.015, 10.089, 13.373], [12.448, 9.637, 9.281], [3.645, 3.312, 3.318], [10.797, 1.074, 3.691], [6.011, 2.212, 9.806], [6.293, 9.859, 9.955], [5.541, 6.343, 5.108], [3.749, 4.583, 7.71], [1.839, 7.701, 7.335], [4.448, 13.226, 11.813], [1.491, 11.589, 7.181], [7.097, 5.961, 9.111], [8.209, 9.559, 13.313], [0.215, 6.207, 10.311], [9.312, 11.494, 9.578], [2.081, 6.617, 3.568], [9.608, 6.696, 11.893], [11.306, 11.545, 6.272]]}}, "run_times": ["melt and quench on a learned NEP in LAMMPS, and an anneal on PET-MAD-S 1.6, 6 runs (97 to 103 atoms): 826 to 1,262 s each on 4 vCPUs (AMD EPYC, Intel Xeon).", "r²SCAN+rVV10 relaxation in VASP, 6 runs (97 to 103 atoms): 461 to 1,266 s each on 16 vCPUs (AMD EPYC, Intel Xeon).", "r²SCAN response to a field in VASP, 4 runs (97 to 103 atoms): 1,868 to 2,882 s each on 16 vCPUs (AMD EPYC).", "r²SCAN+rVV10 force constants in VASP, 4 runs (97 to 103 atoms): 585 to 840 s each on 16 vCPUs (AMD EPYC, Intel Xeon).", "r²SCAN+rVV10 elastic constants in VASP, 6 runs (97 to 103 atoms): 530 to 1,184 s each on 16 vCPUs (AMD EPYC, Intel Xeon).", "HSE06 levels in VASP, 4 runs (97 to 103 atoms): 124 to 215 s each on 16 vCPUs (AMD EPYC, Intel Xeon).", "r²SCAN optical spectrum in VASP, 4 runs (97 to 103 atoms): 336 to 531 s each on 16 vCPUs (AMD EPYC, Intel Xeon)."]}